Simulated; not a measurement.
{"material": "Mo(110) on La₂SiO₅(−101) (X1 oxyorthosilicate structure)", "family": "metal films on oxides and halides", "design": {"metal": "Mo(110)", "substrate": "La2SiO5(-101)"}, "interface": "Mo(110) on La₂SiO₅(−101) (X1 oxyorthosilicate structure)", "metal_structure": "bcc", "model": "A clean film on a clean face, at 0 K. It is strained to a common cell with at least six of its atoms to a layer, and never to a smaller one or a multiple of that, even where the two lattices match, so it usually meets the face at many different sites. The work of adhesion is the work to part them, or twice the metal's surface energy if that is less. The contact angle follows from it by the Young–Dupré equation.", "method": "r²SCAN+rVV10 with PAW at 450 eV, in the DFT code. The learned potential PET-MAD searched for the face's reconstruction and the film's placing, and DFT relaxed the lowest that it found, with the ceramic's lower half held and the film's outer layers rigid. There is no dipole correction. Each material's crystal and surface energy, and an insulator's band edges, were calculated once beforehand, and aren't among this design's timed runs.", "check_against_measurements": {"summary": "The work of adhesion was compared with published wetting, mostly read at second hand (Harding 1970, Ogino 1973, Li 1992, Gladkikh 2015, and others). Nearly all is of liquid drops, whose works were divided by 0.78, the median ratio of the liquids' measured tensions to the calculated surface energies. On 46 pairs, changes were 0.73 J/m² off, against 0.84 for predicting none, but changes of substrate alone were no better than predicting none, and Fe, Co and Ni on silica came out about 1 J/m² too low. So the least change is supported only for a change of metal. A single contact angle, fitted to all pairs, does better, at 0.60. Pairs that reacted in the laboratory were left out, though some are allowed here, such as Ti on MgO. The angle was not scored, and the height and the barrier are unchecked. Three pairs that were found later, on Y₂O₃ and BaTiO₃, were missed by 0.4 to 0.6 J/m², and leave those figures nearly as they are. Only 16 of the listed crystals were compared, so the rest are unchecked, as are films of Sb, Bi and compounds.", "properties": {"work of adhesion": {"bar": "missed, with an error in a change of 0.73 J/m² where at most 0.45 was allowed, and 73% of signs right where 80% were needed", "least_change_taken_as_resolved": "0.8 J/m²"}}, "failed": {"a work of adhesion's change between two substrates": "an error in a change of 0.68 J/m², against a bar of 0.45 and 0.60 for predicting no change"}}, "work_of_adhesion_J_per_m2": 1.31, "work_to_part_J_per_m2": 1.31, "work_to_part_before_sides_relax_J_per_m2": 1.99, "work_to_part_by_PET_MAD_J_per_m2": 0.83, "contact_angle_degrees": 128, "metal_surface_energy_J_per_m2": 3.37, "ceramic_surface_energy_mean_of_both_faces_J_per_m2": 0.92, "first_layer_above_highest_ceramic_atom_angstrom": 1.71, "first_layer_to_nearest_ceramic_atom": {"Mo–O": {"least_angstrom": 2.08, "mean_angstrom": 2.7}, "Mo–La": {"least_angstrom": 3.05, "mean_angstrom": 3.52}, "Mo–Si": {"least_angstrom": 3.18, "mean_angstrom": 3.94}}, "in_the_top_angstrom_of_a_cell_of_the_bare_face": "5 O and 2 La", "area_angstrom2": 144.9, "film_principal_strains": [0.0185, -0.0308], "angle_as_laid_between_film_shortest_in_plane_bond_and_face_shortest_repeat_degrees": 20.4, "k_mesh": [4, 2, 1], "electron_barrier_with_HSE06_edges_eV": 2.17, "ceramic_HSE06_gap_on_its_mesh_eV": 6.28, "barrier_range_over_the_middle_atoms_eV": 0.65, "barrier_definition": "The bulk's HSE06 conduction edge, lined up on the electrostatic potential at the slab's middle atoms, less the slab's r²SCAN+rVV10 Fermi level. The range is the span of those atoms' line-ups. That span is between single sites of a thin, relaxed slab, and isn't the mean's error. In 173 test designs the innermost atoms alone moved the mean by at most about 0.25 eV.", "bulk_HSE06_and_r2SCAN_edges_seconds_on_16_CPUs": 377, "crystals": ["La₂SiO₅ is indexed in P21/c, with a = 9.288 Å, b = 7.463 Å, c = 7.031 Å, β = 108.5°, as DFT relaxed it. It started from the Materials Project's entry mp-5152, which PET-MAD relaxed first."], "structure_relaxed_by_PET_MAD": {"cell_angstrom": [[0.0, 7.463, 0.0], [-19.409, 0.0, 0.0], [0.0, 0.0, 31.372]], "elements": ["O", "O", "O", "O", "O", "O", "O", "O", "O", "O", "La", "La", "La", "La", "Si", "Si", "Si", "Si", "La", "La", "La", "La", "O", "O", "O", "O", "O", "O", "O", "O", "O", "O", "O", "O", "O", "O", "O", "O", "O", "O", "O", "O", "La", "La", "La", "La", "Si", "Si", "Si", "Si", "La", "La", "La", "La", "O", "O", "O", "O", "O", "O", "O", "O", "O", "O", "O", "O", "O", "O", "O", "O", "O", "O", "O", "O", "La", "La", "La", "La", "Si", "Si", "Si", "Si", "La", "La", "La", "La", "O", "O", "O", "O", "O", "O", "O", "O", "O", "O", "O", "O", "O", "O", "O", "O", "O", "O", "O", "O", "La", "La", "La", "La", "Si", "Si", "Si", "Si", "La", "La", "La", "La", "O", "O", "O", "O", "O", "O", "O", "O", "O", "O", "Mo", "Mo", "Mo", "Mo", "Mo", "Mo", "Mo", "Mo", "Mo", "Mo", "Mo", "Mo", "Mo", "Mo", "Mo", "Mo", "Mo", "Mo", "Mo", "Mo", "Mo", "Mo", "Mo", "Mo", "Mo", "Mo", "Mo", "Mo", "Mo", "Mo", "Mo", "Mo", "Mo", "Mo", "Mo", "Mo", "Mo", "Mo", "Mo", "Mo", "Mo", "Mo", "Mo", "Mo", "Mo", "Mo", "Mo", "Mo", "Mo", "Mo", "Mo", "Mo", "Mo", "Mo", "Mo", "Mo", "Mo", "Mo", "Mo", "Mo", "Mo", "Mo", "Mo", "Mo", "Mo", "Mo", "Mo", "Mo", "Mo", "Mo", "Mo", "Mo", "Mo", "Mo", "Mo", "Mo", "Mo", "Mo", "Mo", "Mo", "Mo", "Mo", "Mo", "Mo"], "positions_angstrom": [[-1.15, 0.616, 5.5], [-10.854, 0.616, 5.5], [-4.599, 3.894, 5.762], [-14.304, 3.894, 5.762], [-7.136, 2.738, 5.928], [-16.841, 2.738, 5.928], [-2.465, 5.598, 6.047], [-12.169, 5.598, 6.047], [-7.154, 6.542, 6.165], [-16.858, 6.542, 6.165], [-2.511, 2.685, 6.361], [-12.216, 2.685, 6.361], [-8.574, 0.905, 6.425], [-18.278, 0.905, 6.425], [-1.699, 6.926, 6.542], [-11.404, 6.926, 6.542], [-5.698, 3.066, 6.633], [-15.403, 3.066, 6.633], [-8.412, 4.7, 6.858], [-18.116, 4.7, 6.858], [-4.842, 6.151, 6.825], [-14.547, 6.151, 6.825], [-0.263, 2.878, 7.126], [-9.968, 2.878, 7.126], [-4.922, 1.775, 7.206], [-14.626, 1.775, 7.206], [-0.341, 6.518, 7.402], [-10.046, 6.518, 7.402], [-2.771, 0.322, 7.454], [-12.476, 0.322, 7.454], [-6.142, 4.211, 7.765], [-15.847, 4.211, 7.765], [-2.663, 3.203, 8.635], [-12.368, 3.203, 8.635], [-6.057, 7.144, 8.937], [-15.762, 7.144, 8.937], [-8.469, 0.986, 8.927], [-18.174, 0.986, 8.927], [-3.936, 5.603, 9.116], [-13.64, 5.603, 9.116], [-8.627, 4.664, 9.195], [-18.332, 4.664, 9.195], [-3.975, 1.092, 9.443], [-13.679, 1.092, 9.443], [-0.358, 2.798, 9.576], [-10.063, 2.798, 9.576], [-3.194, 4.318, 9.734], [-12.899, 4.318, 9.734], [-7.126, 0.577, 9.789], [-16.83, 0.577, 9.789], [-0.274, 6.537, 9.946], [-9.979, 6.537, 9.946], [-6.35, 4.889, 10.086], [-16.055, 4.889, 10.086], [-1.666, 0.945, 10.34], [-11.371, 0.945, 10.34], [-6.379, 1.868, 10.385], [-16.083, 1.868, 10.385], [-1.83, 4.703, 10.556], [-11.535, 4.703, 10.556], [-4.241, 3.455, 10.637], [-13.946, 3.455, 10.637], [-7.688, 6.955, 10.896], [-17.392, 6.955, 10.896], [-4.176, 0.541, 11.887], [-13.861, 0.555, 11.913], [-7.57, 3.986, 12.125], [-17.227, 3.999, 12.118], [-0.211, 2.726, 12.185], [-9.972, 2.728, 12.125], [-5.439, 5.623, 12.411], [-15.139, 5.647, 12.397], [-0.398, 6.539, 12.414], [-10.122, 6.504, 12.396], [-5.466, 2.59, 12.671], [-15.116, 2.591, 12.719], [-1.838, 0.961, 12.749], [-11.517, 0.928, 12.755], [-4.657, 6.892, 13.003], [-14.344, 6.894, 13.011], [-8.629, 3.092, 12.988], [-18.275, 3.131, 13.021], [-1.719, 4.687, 13.123], [-11.465, 4.643, 13.08], [-7.886, 6.354, 13.24], [-17.537, 6.332, 13.25], [-3.217, 2.835, 13.547], [-12.836, 2.782, 13.598], [-7.906, 1.777, 13.571], [-17.484, 1.887, 13.67], [-3.254, 6.526, 13.768], [-12.957, 6.466, 13.762], [-5.658, 0.265, 14.002], [-15.298, 0.251, 14.063], [-9.225, 4.176, 14.076], [-18.837, 4.258, 14.082], [-5.905, 3.112, 15.089], [-15.224, 3.042, 15.182], [-9.054, 7.248, 15.32], [-18.616, 7.217, 15.288], [-1.597, 1.113, 15.332], [-11.474, 0.906, 15.407], [-7.129, 5.542, 15.454], [-16.569, 5.413, 15.517], [-1.807, 4.732, 15.529], [-11.608, 4.721, 15.567], [-6.898, 1.08, 15.951], [-16.586, 1.081, 16.042], [-3.297, 2.96, 15.923], [-12.85, 2.834, 16.042], [-6.184, 4.403, 16.063], [-15.714, 4.246, 16.196], [-0.292, 0.611, 16.164], [-10.108, 0.586, 16.248], [-3.191, 6.681, 16.333], [-12.944, 6.55, 16.311], [-9.383, 4.767, 16.39], [-19.01, 4.8, 16.418], [-4.64, 1.195, 16.849], [-14.476, 0.983, 17.517], [-9.44, 1.931, 16.862], [-18.866, 1.827, 16.853], [-4.687, 4.924, 16.342], [-14.29, 4.688, 16.878], [-6.997, 3.771, 17.384], [-16.631, 3.42, 17.276], [-0.887, 6.858, 17.106], [-10.547, 6.865, 17.347], [-10.218, 9.491, 19.011], [-9.201, 6.729, 19.188], [-8.235, 11.843, 19.258], [-12.973, 9.202, 19.095], [-11.888, 6.907, 19.209], [-11.188, 11.71, 19.29], [-15.774, 9.415, 19.096], [-14.809, 6.929, 19.143], [-13.876, 11.912, 19.124], [-18.585, 9.278, 19.085], [-17.559, 6.819, 19.28], [-16.752, 11.845, 19.235], [-21.369, 9.287, 19.303], [-20.412, 6.772, 19.168], [-19.483, 11.774, 19.426], [-24.018, 9.073, 18.805], [-23.124, 6.691, 19.425], [-22.258, 11.681, 19.277], [-7.33, 9.219, 19.263], [-25.938, 6.819, 19.298], [-24.894, 11.652, 19.129], [-9.279, 10.539, 21.346], [-8.369, 8.066, 21.364], [-7.398, 5.538, 21.404], [-12.055, 10.554, 21.358], [-11.108, 8.072, 21.344], [-10.168, 5.57, 21.387], [-14.818, 10.572, 21.306], [-13.9, 8.074, 21.319], [-12.997, 5.597, 21.348], [-17.575, 10.545, 21.385], [-16.658, 8.089, 21.33], [-15.728, 5.577, 21.397], [-20.343, 10.516, 21.428], [-19.434, 8.058, 21.362], [-18.518, 5.603, 21.424], [-23.143, 10.52, 21.394], [-22.229, 8.05, 21.405], [-21.286, 5.546, 21.469], [-25.847, 10.489, 21.342], [-24.982, 8.032, 21.405], [-24.068, 5.524, 21.445], [-10.197, 9.291, 23.649], [-9.272, 6.803, 23.649], [-8.348, 11.779, 23.649], [-12.969, 9.291, 23.649], [-12.045, 6.803, 23.649], [-11.121, 11.779, 23.649], [-15.742, 9.291, 23.649], [-14.818, 6.803, 23.649], [-13.894, 11.779, 23.649], [-18.515, 9.291, 23.649], [-17.591, 6.803, 23.649], [-16.666, 11.779, 23.649], [-21.288, 9.291, 23.649], [-20.363, 6.803, 23.649], [-19.439, 11.779, 23.649], [-24.06, 9.291, 23.649], [-23.136, 6.803, 23.649], [-22.212, 11.779, 23.649], [-7.424, 9.291, 23.649], [-25.909, 6.803, 23.649], [-24.985, 11.779, 23.649], [-9.272, 10.535, 25.872], [-8.348, 8.047, 25.872], [-7.424, 5.56, 25.872], [-12.045, 10.535, 25.872], [-11.121, 8.047, 25.872], [-10.196, 5.56, 25.872], [-14.818, 10.535, 25.872], [-13.894, 8.047, 25.872], [-12.969, 5.56, 25.872], [-17.591, 10.535, 25.872], [-16.666, 8.047, 25.872], [-15.742, 5.56, 25.872], [-20.363, 10.535, 25.872], [-19.439, 8.047, 25.872], [-18.515, 5.56, 25.872], [-23.136, 10.535, 25.872], [-22.212, 8.047, 25.872], [-21.288, 5.56, 25.872], [-25.909, 10.535, 25.872], [-24.985, 8.047, 25.872], [-24.06, 5.56, 25.872]]}, "structure_relaxed_by_DFT": {"cell_angstrom": [[0.0, 7.463, 0.0], [-19.409, 0.0, 0.0], [0.0, 0.0, 31.372]], "elements": ["O", "O", "O", "O", "O", "O", "O", "O", "O", "O", "La", "La", "La", "La", "Si", "Si", "Si", "Si", "La", "La", "La", "La", "O", "O", "O", "O", "O", "O", "O", "O", "O", "O", "O", "O", "O", "O", "O", "O", "O", "O", "O", "O", "La", "La", "La", "La", "Si", "Si", "Si", "Si", "La", "La", "La", "La", "O", "O", "O", "O", "O", "O", "O", "O", "O", "O", "O", "O", "O", "O", "O", "O", "O", "O", "O", "O", "La", "La", "La", "La", "Si", "Si", "Si", "Si", "La", "La", "La", "La", "O", "O", "O", "O", "O", "O", "O", "O", "O", "O", "O", "O", "O", "O", "O", "O", "O", "O", "O", "O", "La", "La", "La", "La", "Si", "Si", "Si", "Si", "La", "La", "La", "La", "O", "O", "O", "O", "O", "O", "O", "O", "O", "O", "Mo", "Mo", "Mo", "Mo", "Mo", "Mo", "Mo", "Mo", "Mo", "Mo", "Mo", "Mo", "Mo", "Mo", "Mo", "Mo", "Mo", "Mo", "Mo", "Mo", "Mo", "Mo", "Mo", "Mo", "Mo", "Mo", "Mo", "Mo", "Mo", "Mo", "Mo", "Mo", "Mo", "Mo", "Mo", "Mo", "Mo", "Mo", "Mo", "Mo", "Mo", "Mo", "Mo", "Mo", "Mo", "Mo", "Mo", "Mo", "Mo", "Mo", "Mo", "Mo", "Mo", "Mo", "Mo", "Mo", "Mo", "Mo", "Mo", "Mo", "Mo", "Mo", "Mo", "Mo", "Mo", "Mo", "Mo", "Mo", "Mo", "Mo", "Mo", "Mo", "Mo", "Mo", "Mo", "Mo", "Mo", "Mo", "Mo", "Mo", "Mo", "Mo", "Mo", "Mo"], "positions_angstrom": [[-1.15, 0.616, 5.5], [-10.854, 0.616, 5.5], [-4.599, 3.894, 5.762], [-14.304, 3.894, 5.762], [-7.136, 2.738, 5.928], [-16.841, 2.738, 5.928], [-2.465, 5.598, 6.047], [-12.169, 5.598, 6.047], [-7.154, 6.542, 6.165], [-16.858, 6.542, 6.165], [-2.511, 2.685, 6.361], [-12.216, 2.685, 6.361], [-8.574, 0.905, 6.425], [-18.278, 0.905, 6.425], [-1.699, 6.926, 6.542], [-11.404, 6.926, 6.542], [-5.698, 3.066, 6.633], [-15.403, 3.066, 6.633], [-8.412, 4.7, 6.858], [-18.116, 4.7, 6.858], [-4.842, 6.151, 6.825], [-14.547, 6.151, 6.825], [-0.263, 2.878, 7.126], [-9.968, 2.878, 7.126], [-4.922, 1.775, 7.206], [-14.626, 1.775, 7.206], [-0.341, 6.518, 7.402], [-10.046, 6.518, 7.402], [-2.771, 0.322, 7.454], [-12.476, 0.322, 7.454], [-6.142, 4.211, 7.765], [-15.847, 4.211, 7.765], [-2.663, 3.203, 8.635], [-12.368, 3.203, 8.635], [-6.057, 7.144, 8.937], [-15.762, 7.144, 8.937], [-8.469, 0.986, 8.927], [-18.174, 0.986, 8.927], [-3.936, 5.603, 9.116], [-13.64, 5.603, 9.116], [-8.627, 4.664, 9.195], [-18.332, 4.664, 9.195], [-3.975, 1.092, 9.443], [-13.679, 1.092, 9.443], [-0.358, 2.798, 9.576], [-10.063, 2.798, 9.576], [-3.194, 4.318, 9.734], [-12.899, 4.318, 9.734], [-7.126, 0.577, 9.789], [-16.83, 0.577, 9.789], [-0.274, 6.537, 9.946], [-9.979, 6.537, 9.946], [-6.35, 4.889, 10.086], [-16.055, 4.889, 10.086], [-1.666, 0.945, 10.34], [-11.371, 0.945, 10.34], [-6.379, 1.868, 10.385], [-16.083, 1.868, 10.385], [-1.83, 4.703, 10.556], [-11.535, 4.703, 10.556], [-4.241, 3.455, 10.637], [-13.946, 3.455, 10.637], [-7.688, 6.955, 10.896], [-17.392, 6.955, 10.896], [-4.168, 0.518, 11.854], [-13.859, 0.518, 11.88], [-7.555, 3.982, 12.106], [-17.221, 3.99, 12.105], [-0.207, 2.704, 12.146], [-9.959, 2.706, 12.104], [-5.452, 5.611, 12.391], [-15.149, 5.617, 12.383], [-0.403, 6.535, 12.39], [-10.118, 6.499, 12.381], [-5.464, 2.561, 12.664], [-15.119, 2.553, 12.701], [-1.837, 0.949, 12.741], [-11.522, 0.908, 12.755], [-4.653, 6.875, 12.975], [-14.337, 6.861, 12.99], [-8.61, 3.074, 12.964], [-18.268, 3.101, 12.993], [-1.702, 4.671, 13.115], [-11.442, 4.621, 13.091], [-7.862, 6.357, 13.249], [-17.518, 6.314, 13.254], [-3.197, 2.83, 13.521], [-12.827, 2.764, 13.57], [-7.868, 1.758, 13.526], [-17.471, 1.844, 13.612], [-3.251, 6.497, 13.738], [-12.949, 6.434, 13.737], [-5.634, 0.261, 13.982], [-15.283, 0.233, 14.04], [-9.198, 4.143, 14.069], [-18.841, 4.21, 14.07], [-5.868, 3.131, 15.038], [-15.227, 3.027, 15.122], [-9.025, 7.258, 15.283], [-18.602, 7.202, 15.256], [-1.589, 1.122, 15.28], [-11.462, 0.895, 15.346], [-7.079, 5.565, 15.447], [-16.55, 5.416, 15.453], [-1.825, 4.743, 15.513], [-11.607, 4.694, 15.543], [-6.891, 1.122, 15.969], [-16.57, 1.064, 16.025], [-3.285, 2.945, 15.903], [-12.87, 2.803, 16.027], [-6.179, 4.386, 16.045], [-15.701, 4.242, 16.122], [-0.277, 0.619, 16.103], [-10.098, 0.591, 16.191], [-3.206, 6.68, 16.288], [-12.924, 6.531, 16.317], [-9.362, 4.786, 16.376], [-19.014, 4.77, 16.409], [-4.638, 1.214, 16.816], [-14.499, 1.005, 17.481], [-9.455, 1.933, 16.834], [-18.845, 1.831, 16.795], [-4.698, 4.876, 16.474], [-14.288, 4.675, 16.835], [-7.051, 3.706, 17.308], [-16.601, 3.429, 17.227], [-0.896, 6.898, 17.063], [-10.529, 6.896, 17.315], [-10.192, 9.456, 19.04], [-9.209, 6.763, 19.189], [-8.242, 11.831, 19.257], [-12.962, 9.263, 19.104], [-11.895, 6.879, 19.198], [-11.156, 11.757, 19.283], [-15.753, 9.405, 19.09], [-14.793, 6.95, 19.186], [-13.85, 11.894, 19.114], [-18.552, 9.265, 19.09], [-17.572, 6.813, 19.27], [-16.754, 11.829, 19.193], [-21.32, 9.318, 19.285], [-20.384, 6.798, 19.138], [-19.499, 11.76, 19.384], [-23.996, 9.103, 18.853], [-23.133, 6.744, 19.394], [-22.215, 11.731, 19.236], [-7.356, 9.266, 19.282], [-25.888, 6.813, 19.26], [-24.902, 11.749, 19.145], [-9.268, 10.554, 21.375], [-8.351, 8.077, 21.362], [-7.399, 5.563, 21.392], [-12.045, 10.563, 21.366], [-11.116, 8.089, 21.355], [-10.17, 5.588, 21.397], [-14.818, 10.58, 21.316], [-13.894, 8.068, 21.347], [-12.986, 5.597, 21.381], [-17.573, 10.542, 21.383], [-16.66, 8.09, 21.354], [-15.732, 5.574, 21.39], [-20.356, 10.526, 21.419], [-19.42, 8.056, 21.38], [-18.506, 5.598, 21.418], [-23.136, 10.535, 21.386], [-22.212, 8.055, 21.407], [-21.282, 5.567, 21.455], [-25.857, 10.528, 21.364], [-24.993, 8.06, 21.402], [-24.054, 5.545, 21.431], [-10.191, 9.306, 23.621], [-9.266, 6.819, 23.621], [-8.342, 11.794, 23.621], [-12.964, 9.306, 23.621], [-12.039, 6.819, 23.621], [-11.115, 11.794, 23.621], [-15.736, 9.306, 23.621], [-14.812, 6.819, 23.621], [-13.888, 11.794, 23.621], [-18.509, 9.306, 23.621], [-17.585, 6.819, 23.621], [-16.66, 11.794, 23.621], [-21.282, 9.306, 23.621], [-20.358, 6.819, 23.621], [-19.433, 11.794, 23.621], [-24.055, 9.306, 23.621], [-23.13, 6.819, 23.621], [-22.206, 11.794, 23.621], [-7.418, 9.306, 23.621], [-25.903, 6.819, 23.621], [-24.979, 11.794, 23.621], [-9.266, 10.55, 25.844], [-8.342, 8.063, 25.844], [-7.418, 5.575, 25.844], [-12.039, 10.55, 25.844], [-11.115, 8.063, 25.844], [-10.191, 5.575, 25.844], [-14.812, 10.55, 25.844], [-13.888, 8.063, 25.844], [-12.963, 5.575, 25.844], [-17.585, 10.55, 25.844], [-16.66, 8.063, 25.844], [-15.736, 5.575, 25.844], [-20.358, 10.55, 25.844], [-19.433, 8.063, 25.844], [-18.509, 5.575, 25.844], [-23.13, 10.55, 25.844], [-22.206, 8.063, 25.844], [-21.282, 5.575, 25.844], [-25.903, 10.55, 25.844], [-24.979, 8.063, 25.844], [-24.054, 5.575, 25.844]]}, "notes_on_the_results": {"warnings": ["The ceramic's highest atom, from which the height is taken, is one O that stands 0.26 Å higher than the top of the bare face. It needn't have risen alone."]}, "run_times": ["search of a film's placings with PET-MAD (212 atoms): 303 s on 16 vCPUs (AMD EPYC).", "r²SCAN+rVV10 relaxation of a slab (212 atoms): 548 s on 60 vCPUs (AMD EPYC).", "r²SCAN+rVV10 relaxation of a slab, 4 runs (84 to 128 atoms): 76 to 2,706 s each on 16 vCPUs (AMD EPYC, Intel Xeon).", "r²SCAN+rVV10 levels of a slab (212 atoms): 143 s on 60 vCPUs (AMD EPYC)."]}